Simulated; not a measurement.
{"formula": "CaMgCrO4F", "space_group": "C2/c", "property": "magnetic ground state among collinear orders", "method": {"name": "r²SCAN+U (U = 1 eV on Cr)", "program": "dft", "known_error": "On oxides and halides with a U in our tests, it told rightly whether a magnet has a net moment or is an antiferromagnet in 158 of 184, missed measured ordered moments by 0.3 μB on average, and gave an order to 10 of 11 that really have none. Its competing phases and elements may have used one too. Put on one zero, their energies agreed within 0.13 meV per atom in nine of ten, but about one magnetic run in fifty ended in another state."}, "notes": ["The moments are spins alone, and a site's is that within a sphere whose radius is about 0.4 of its atom's shortest bond."], "caution": "Some of these results are doubtful; see the notes after them.", "structure": {"cell": {"a": 6.661, "b": 8.969, "c": 7.075, "beta": 112.92}, "sites": [["Ca", "4e", 0, 0.3323, 0.25], ["Mg", "4a", 0, 0, 0], ["Cr", "4e", 0, 0.6777, 0.25], ["O", "8f", 0.1128, 0.212, 0.6205], ["O", "8f", 0.1742, 0.441, 0.922], ["F", "4e", 0, 0.0813, 0.25]], "relaxed_in": "r²SCAN+U (U = 1 eV on Cr)", "starting_structure": "a calculated one from the Open Quantum Materials Database"}, "values": {"magnetic_order": "antiferromagnetic", "kind_of_order_is_decided_in_this_method": false, "net_moment_μB_per_formula_unit": 0.0, "site_moments_μB": {"Cr": [0.78, -0.78]}, "list_of_orders": [{"order": "the ground state's order (spins opposed in all of the Cr–Cr pairs at 4.01 Å and all at 4.76 Å)", "energy_meV_per_magnetic_atom": -0.7}, {"order": "spins opposed in all of the Cr–Cr pairs at 4.01 Å and half at 4.76 Å", "energy_meV_per_magnetic_atom": -0.6}, {"order": "spins opposed in half of the Cr–Cr pairs at 4.01 Å and half at 4.76 Å", "energy_meV_per_magnetic_atom": -0.3}, {"order": "parallel spins", "energy_meV_per_magnetic_atom": 0}]}, "ground_state": {"method": "r²SCAN+U", "program": "dft", "energy_above_hull_meV_per_atom": 51}, "notes_on_the_results": {"notes": ["By their coarse meshes of k-points, the list's energies can be several meV off.", "The lowest orders that were compared lie within 1 meV per magnetic atom of each other, so in this method the crystal would order only below about 10 K, if at all, unless other pairs of spins couple more strongly.", "The magnetic order is undecided, since the lowest states are too close to rank with confidence. One of them has a net moment of 1.0 μB per formula unit, and the values are for another. Spins are opposed in all of the Cr–Cr pairs at 4.01 Å and in all at 4.76 Å. The spins form alternating (001) layers, 3.3 Å apart.", "This is the lowest state found from 16 collinear starts. The list's distances and energies, per Cr, are from rougher runs with fewer k-points, on the structure relaxed from parallel spins. With the full k-points, and relaxed only where that promised a gain, this state lies 0.7 meV per Cr below parallel spins. Relaxing this order promised next to no gain, so its structure is the one to which the parallel start relaxed. The gap depends on the order: in r²SCAN+U and on the same k-points, another state, with a net moment of 1.0 μB per formula unit, has a gap that is 0.27 eV narrower. The list leaves out further states, from +0.1 up.", "The electrons with a U may settle in several states, and this is the lowest that a search found in this cell.", "In our tests on oxides of tetravalent or pentavalent Cr, so narrow a gap in r²SCAN with a U was typically a quarter of HSE06's. So it may be several times too narrow, though the only one that we could set against measurement was too wide."]}}